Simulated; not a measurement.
{"formula": "Hf2PdPtSn2", "space_group": "Pm", "property": "relaxed structure and formation energy", "method": {"name": "r²SCAN", "program": "dft", "known_error": "On alloys and other crystals with few anions or none in our tests, it missed measured formation enthalpies by 0.05 eV per atom and volumes by 1.5% on average. Its competing phases and elements may have used any of our builds. Put on one zero, their energies agreed within 0.13 meV per atom in nine of ten, but about one magnetic run in fifty ended in another state."}, "notes": ["A learned potential took the relaxation's first steps, and DFT finished it. No distortion of lower symmetry was looked for, except any that an order of spins or orbitals brings, so the crystal may be unstable against one.", "The values with spin–orbit coupling rest on a further run, with no atom moved. All the others leave it out.", "The hull is built from a list of measured and predicted phases of these elements, in the same method. Most of those were relaxed by a learned potential and then loosely by DFT, which in a few left the potential's cell as it was.", "In our tests the cohesive energies of 22 transition metals missed by 0.4 eV per atom on average, and a compound carries its elements' errors in proportion.", "A label such as Hf1 counts that element's sites, in the structure's order.", "Our list of phases has no other structure of this formula, so none was compared.", "In an intermetallic compound, boride, carbide or silicide of a transition metal, the gap in r²SCAN can be too wide as well as too narrow."], "caution": "Some of these results are doubtful; see the notes after them.", "values": {"formation_energy_eV_per_atom": -0.929, "energy_above_hull_meV_per_atom": 1, "cohesive_energy_eV_per_atom": 5.77, "band_gap_eV": 0.65, "gap_is_direct": false, "least_direct_gap_eV": 0.73, "density_g_per_cm3": 11.7, "volume_Å3_per_atom": 21.18, "magnetic_order": "none", "formation_energy_with_spin_orbit_eV_per_atom": -0.928, "band_gap_with_spin_orbit_eV": 0.6, "least_direct_gap_with_spin_orbit_eV": 0.68, "dimensions_of_bonding": 3, "is_polar": true, "nearest_neighbours_Å": {"Pd–Sn": 2.72, "Hf–Pt": 2.73, "Hf–Pd": 2.74, "Pt–Sn": 2.74}, "neighbours": {"Hf1, Hf6 and Hf7": "2 Pt at 2.74 Å, 2 Pd at 2.75 Å and 6 Sn at 3.15 to 3.18 Å", "Hf2, Hf3 and Hf8": "3 Pt at 2.74 to 2.75 Å, 1 Pd at 2.74 to 2.75 Å and 6 Sn at 3.17 to 3.19 Å", "Hf4": "4 Pd (3 at 2.74 and 1 at 2.75 Å) and 6 Sn (4 at 3.15 and 2 at 3.16 Å)", "Hf5": "1 Pt at 2.73 Å, 3 Pd (1 at 2.74 and 2 at 2.75 Å) and 6 Sn (3 at 3.16, 2 at 3.17 and 1 at 3.18 Å)", "Pd1, Pd2, Pd3 and Pd4": "4 Sn at 2.72 to 2.74 Å and 4 Hf at 2.74 to 2.75 Å", "Pt1, Pt2, Pt3 and Pt4": "4 Sn at 2.74 to 2.77 Å and 4 Hf at 2.73 to 2.75 Å", "Sn1, Sn7 and Sn8": "3 Pd at 2.74 Å, 1 Pt at 2.76 to 2.77 Å and 6 Hf at 3.15 to 3.18 Å", "Sn2, Sn3 and Sn5": "2 Pd at 2.72 to 2.73 Å, 2 Pt at 2.76 Å and 6 Hf at 3.15 to 3.19 Å", "Sn4": "1 Pd at 2.73 Å, 3 Pt at 2.75 Å and 6 Hf (2 at 3.16, 1 at 3.17 and 3 at 3.18 Å)", "Sn6": "4 Pt at 2.74 Å and 6 Hf (1 at 3.16 and 5 at 3.17 Å)"}, "lowest_mixture_of_other_formulas": [{"formula": "HfPdSn", "space_group": "F-43m", "share_of_atoms": 0.5, "formation_energy_eV_per_atom": -0.774, "structure_is_from": "the Materials Project"}, {"formula": "HfPtSn", "space_group": "F-43m", "share_of_atoms": 0.5, "formation_energy_eV_per_atom": -1.085, "structure_is_from": "OQMD"}], "energy_above_that_mixture_meV_per_atom": 1}, "structure": {"cell": {"a": 7.759, "b": 4.479, "c": 14.855, "beta": 100.01}, "sites": [["Hf", "1a", 0, 0, 0], ["Hf", "1a", 0.2494, 0, 0.7495], ["Hf", "1a", 0.4985, 0, 0.4989], ["Hf", "1a", 0.7491, 0, 0.2496], ["Hf", "1b", 0.2476, 0.5, 0.2489], ["Hf", "1b", 0.4968, 0.5, 0.9987], ["Hf", "1b", 0.7471, 0.5, 0.7489], ["Hf", "1b", 0.9978, 0.5, 0.4989], ["Pd", "1a", 0.4358, 0, 0.3113], ["Pd", "1a", 0.6857, 0, 0.0618], ["Pd", "1a", 0.9357, 0, 0.8118], ["Pd", "1b", 0.9357, 0.5, 0.3115], ["Pt", "1a", 0.186, 0, 0.5619], ["Pt", "1b", 0.1862, 0.5, 0.062], ["Pt", "1b", 0.4358, 0.5, 0.8115], ["Pt", "1b", 0.6855, 0.5, 0.5617], ["Sn", "1a", 0.123, 0, 0.3729], ["Sn", "1a", 0.3764, 0, 0.1252], ["Sn", "1a", 0.6264, 0, 0.8754], ["Sn", "1a", 0.8739, 0, 0.6254], ["Sn", "1b", 0.1203, 0.5, 0.8734], ["Sn", "1b", 0.3728, 0.5, 0.6239], ["Sn", "1b", 0.6226, 0.5, 0.3727], ["Sn", "1b", 0.8708, 0.5, 0.1245]], "relaxed_in": "r²SCAN", "before_relaxation": {"source": "a calculated one from the Open Quantum Materials Database", "space_group": "Pm", "cell": {"a": 7.794, "b": 4.499, "c": 14.921, "beta": 100.02}, "sites": [["Hf", "1a", 0, 0, 0], ["Hf", "1a", 0.2494, 0, 0.7494], ["Hf", "1a", 0.4982, 0, 0.4991], ["Hf", "1a", 0.7485, 0, 0.2494], ["Hf", "1b", 0.2471, 0.5, 0.2486], ["Hf", "1b", 0.4959, 0.5, 0.9983], ["Hf", "1b", 0.7462, 0.5, 0.7486], ["Hf", "1b", 0.9976, 0.5, 0.4992], ["Pd", "1a", 0.4353, 0, 0.3113], ["Pd", "1a", 0.6853, 0, 0.0616], ["Pd", "1a", 0.9354, 0, 0.8117], ["Pd", "1b", 0.9354, 0.5, 0.3115], ["Pt", "1a", 0.1856, 0, 0.5617], ["Pt", "1b", 0.1857, 0.5, 0.0618], ["Pt", "1b", 0.4354, 0.5, 0.8115], ["Pt", "1b", 0.6852, 0.5, 0.5616], ["Sn", "1a", 0.1226, 0, 0.3728], ["Sn", "1a", 0.3759, 0, 0.125], ["Sn", "1a", 0.6259, 0, 0.8752], ["Sn", "1a", 0.8735, 0, 0.6253], ["Sn", "1b", 0.1199, 0.5, 0.8732], ["Sn", "1b", 0.3725, 0.5, 0.6238], ["Sn", "1b", 0.6223, 0.5, 0.3727], ["Sn", "1b", 0.8703, 0.5, 0.1244]]}}, "notes_on_the_results": {"notes": ["With a gap as narrow as this crystal's, r²SCAN can put the wrong valley lowest, as it does in Ge.", "The formation energy is relative to hcp Hf, fcc Pd (ferromagnetic in r²SCAN, unlike the real metal; the moments lower that metal by about 10 meV per Pd atom), fcc Pt and grey Sn.", "The relaxed crystal is itself among the listed phases, one from OQMD.", "No moments survive from a start with parallel spins.", "The band gap is indirect, from Γ to the zone-boundary point k = (0.5, 0.5, −0.5). The least direct gap lies at Γ. Here k is in the reciprocal axes of the conventional cell."]}, "run_times": {"relaxation_and_ground_state": ["The learned potential PET-MAD, first guess at the structure, which DFT may not use (24 atoms): 15 s on 4 vCPUs (AMD EPYC).", "r²SCAN single point, 2 runs (24 atoms): 53 s (30 k-points) and 91 s (18 k-points, spin-polarised) on 4 vCPUs (AMD EPYC).", "r²SCAN single point, 2 runs (24 atoms): 32 s (84 k-points) and 41 s (96 k-points) on 16 vCPUs (AMD EPYC).", "r²SCAN relaxation (24 atoms, 40 k-points, 4 steps): 36 s on 16 vCPUs (AMD EPYC).", "r²SCAN single point with band energies, 2 runs (24 atoms, 60 k-points): 51 s (bands at 21 k-points) and 76 s (bands at 92 k-points) on 16 vCPUs.", "r²SCAN+SOC single point with band energies (24 atoms, 30 k-points, bands at 12 k-points): 81 s on 16 vCPUs (AMD EPYC).", "Together these used 95 vCPU-minutes."]}}